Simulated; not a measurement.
{"formula": "GdCuGe", "space_group": "P6_3/mmc", "property": "surface energy and work function", "of": {"face": "(1 0 -1 0)", "termination": "half a plane of Gd, with CuGe at 1.21 Å beneath it as cut"}, "method": {"name": "r²SCAN on a slab", "program": "dft", "known_error": "In our r²SCAN tests on four faces of Fe and Ni, work functions were 0.25 to 1.0 eV too low, and Fe's mean surface energy matched measurement; other magnets' are untested."}, "notes": ["The slab was started in the crystal's magnetic order, and no other was tried at the face.", "The surface stress is rough: in our test on one face of a metal, it went from 0.8 to 1.9 N/m with the mesh and the thickness.", "The moments are sizes, for each element's outermost atoms, however deep those lie. Each is within a sphere whose radius is about 0.4 of its atom's shortest bond, so a change in that bond at the face changes the value by that alone.", "The cut leaves half of one plane on each side, and a face that ends in a whole plane can have very different values.", "The cut breaks 18.6 Gd–Cu (3.09 Å), 18.6 Gd–Ge (3.09 Å) and 6.2 Cu–Ge (2.43 Å) bonds per nm², for the two new faces together.", "The slab is bare and stoichiometric. A learned potential (PET-OMat, with Tb for Gd) chose its cut and starting positions, from which r²SCAN relaxed it, with its middle held. A reconstruction may have been missed, and no other thickness was tried.", "The remaining notes are on the crystal's structure and ground state.", "r²SCAN can choose the wrong magnetic order in a metal."], "caution": "The crystal's structure or ground state is in some doubt; see the notes after the results.", "structure": {"cell": {"a": 4.205, "c": 7.67}, "sites": [["Gd", "2a", 0, 0, 0], ["Cu", "2c", "1/3", "2/3", 0.25], ["Ge", "2d", "1/3", "2/3", 0.75]], "relaxed_in": "r²SCAN", "starting_structure": "a calculated one from the Open Quantum Materials Database", "slab": {"atoms": 36, "thickness_A": 10.9, "surface_cell": {"a": 4.2, "b": 15.34, "gamma": 90.0}}}, "values": {"surface_energy_J_per_m2": 1.77, "work_function_eV": 2.67, "tensile_surface_stress_averaged_over_directions_N_per_m": 0.3, "outer_atoms_move_out_from_slab_middle_A": {"Gd": -0.25}, "moment_within_spheres_of_topmost_atoms_μB": {"Gd": 7.11}, "their_moment_within_spheres_in_the_crystal_μB": {"Gd": 7.09}}, "ground_state": {"method": "r²SCAN", "program": "dft", "energy_above_hull_meV_per_atom": 0, "magnetic_order": "antiferromagnetic", "kind_of_order_is_decided_in_this_method": false}, "notes_on_the_results": {"notes": ["Another cut of this face gives 1.87 J/m², as the mean of its two sides.", "The remaining notes are on the crystal's structure and ground state.", "The magnetic order is undecided, since the lowest states are too close to rank with confidence."]}, "run_times": {"this_property": ["The learned potential PET-OMat, first guess at the structure, which DFT may not use (12 atoms): 8 s on 4 vCPUs (AMD EPYC).", "The learned potential PET-OMat, screening and relaxations of candidate slabs, 3 runs (at most 96 atoms): from 27 s (1 face) to 3.6 min (13 faces) on 16 vCPUs, summing to 5.0 min.", "r²SCAN relaxation in a fixed cell, 5 runs (spin-polarised, cell with vacuum, 5 steps): from 46 s (12 atoms, 81 k-points) to 8.5 min (48 atoms, 18 k-points) on 16 vCPUs (Intel Xeon), summing to 21 min.", "r²SCAN single point, 9 runs (spin-polarised): from 42 s (12 atoms, 169 k-points, cell with vacuum) to 7.4 min (48 atoms, 39 k-points, cell with vacuum) on 16 vCPUs (Intel Xeon), summing to 34 min.", "Together these used 16 vCPU-hours.", "These runs were for 5 cuts of its faces together."]}}